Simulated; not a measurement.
{"formula": "Fe3Pt", "space_group": "Fm-3m", "property": "magnetic moments under pressure", "method": {"name": "r²SCAN, from cells of slightly less and more volume with the shape and atoms relaxed, at 0 K", "program": "dft", "known_error": "In our tests of r²SCAN on three strongly magnetic metals, the net moment's fall with pressure was within 12% of the measured one in two of them, but three times too small in YFe₂, and in 29 crystals whose d ln m/d ln V was 1 or more, another meta-GGA found no magnetic order in half, and typically differed by a factor of two in the rest."}, "notes": ["The values leave out spin–orbit coupling.", "The remaining notes are on the crystal's structure and ground state.", "r²SCAN puts the magnetic metals Cr, Fe and Co too low in energy beside many of their compounds, so one that has been made can seem unstable, most of all where that element is among its competing phases.", "r²SCAN can give a metal moments that are too large, or that the real one lacks, and can choose the wrong order."], "caution": "The crystal's structure or ground state is in some doubt; see the notes after the results.", "values": {"log_moment_slope_with_log_volume": 0.4, "hydrostatic_bulk_modulus_GPa": 196}, "structure": {"cell": {"a": 5.923}, "sites": [["Fe", "4a", 0, 0, 0], ["Fe", "8c", 0.25, 0.25, 0.25], ["Pt", "4b", 0.5, 0.5, 0.5]], "relaxed_in": "r²SCAN", "starting_structure": "a calculated one from the Open Quantum Materials Database"}, "ground_state": {"method": "r²SCAN", "program": "dft", "energy_above_hull_meV_per_atom": 26, "magnetic_order": "ferromagnetic"}, "notes_on_the_results": {"notes": ["With 2% less and more volume (steps of 0.02 in ln V), and the shape and atoms relaxed, in the same magnetic order, the pressure changes by +4.13 and −3.73 GPa, which is a bulk modulus of 196 GPa.", "The integral of the spin density's size, which is 2.54 μB per atom, changes by −0.80% when squeezed and by +0.81% when stretched, so d ln m/d ln V is 0.40. The net moment changes by −0.059 and +0.060 μB per formula unit.", "The remaining notes are on the crystal's structure and ground state.", "The crystal lies 26 meV per atom above another structure of this formula, one from Alexandria in space group Pm-3n."]}, "run_times": {"this_property": ["r²SCAN relaxation in a fixed cell, 3 runs (4 atoms, 16×16×16 k-mesh, spin-polarised, 1 step): 7 to 8 s each on 16 vCPUs (AMD EPYC), summing to 22 s."]}}